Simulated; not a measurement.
{"formula": "LaY2Mg3Ir2Pd", "space_group": "Amm2", "property": "orbital make-up of the electronic states", "method": {"name": "r²SCAN, with Löwdin's projections of the states", "program": "our DFT code", "known_error": "In our tests on 61 crystals, our DFT code and VASP agreed within 0.05 eV on a centre and 1 point on a share nine times in ten, but another choice of orbitals often changes a share by 10 to 60% of itself, and typically moves a centre by 0.1 eV, or by 0.3 for an early metal's d and 0.7 for a metal's p."}, "notes": ["Our DFT code projects the states on free atoms' orbitals, made orthogonal by Löwdin's method, and our own script averages over energy, so counts and shares are approximate.", "A shell's centre is the mean energy of the middle 80% of its filled states, over all its element's atoms, and its marks are the means around their 10% and 90% points. Its count includes its share of the bonds, so a formally empty shell has one too.", "Energies are from the Fermi level, and states are counted down to −12 eV, or −17 for La 5d and Y 4d. A shell may have gaps between its marks, so its centre is a mean and needn't be a level. Weight in a distant band can pull a mark far out, and the centre too.", "Densities of states are of both spins, and are converged to about 5%, except beside narrow peaks and in dips. Those at the Fermi level are averaged over about 0.1 eV, so beside a steep edge they take in its tail.", "The rest of the states lies in shells that aren't named, such as most elements' outer s, or in no orbital, as between the atoms. Most metals' empty p shells aren't projected on, so their neighbours' counts and shares take in part of that weight.", "The d shells of La and Y are wide enough to take in part of the neighbours' states, so their weight in the filled states and at the Fermi level can be too high.", "The f shell of La is empty in the free atom, so its count is mixed in from other states, and its weight in the filled states and at the Fermi level depends much on the projection.", "These states are calculated without spin–orbit coupling, which would split Ir 5d."], "structure": {"cell": {"a": 4.033, "b": 12.818, "c": 7.462}, "sites": [["La", "2a", 0, 0, 0], ["Y", "4d", 0, 0.2088, 0.3677], ["Mg", "2b", 0.5, 0, 0.3377], ["Mg", "4e", 0.5, 0.1254, 0.6947], ["Ir", "4e", 0.5, 0.1691, 0.074], ["Pd", "2a", 0, 0, 0.5707]], "relaxed_in": "r²SCAN", "starting_structure": "a calculated one from the Open Quantum Materials Database"}, "values": {"filled_shells": {"La 5d": {"electrons_per_atom": 2.5, "centre_eV": -2.51, "lower_mark_eV": -4.3, "upper_mark_eV": -0.4}, "La 4f": {"electrons_per_atom": 0.2, "centre_eV": -1.84, "lower_mark_eV": -3.2, "upper_mark_eV": -0.2}, "Y 4d": {"electrons_per_atom": 2.1, "centre_eV": -2.41, "lower_mark_eV": -4.1, "upper_mark_eV": -0.4}, "Ir 5d": {"electrons_per_atom": 8.3, "centre_eV": -2.42, "lower_mark_eV": -3.3, "upper_mark_eV": -1.5}, "Pd 4d": {"electrons_per_atom": 9.6, "centre_eV": -3.48, "lower_mark_eV": -4.1, "upper_mark_eV": -2.7}}, "states_at_the_fermi_level_per_eV_per_atom": 0.58, "mean_states_per_eV_per_atom_in_ranges_from_the_fermi_level": {"−1.5 to 0 eV": 0.45, "−0.3 to 0 eV": 0.56, "0 to 0.3 eV": 0.65, "0 to 1.5 eV": 0.65}, "shares_at_the_fermi_level_percent": {"Y 4d": 32, "La 5d": 17, "Ir 5d": 12, "Pd 4d": 2, "La 4f": 2, "the rest": 35}, "states_at_the_fermi_level_per_eV_per_atom_of_its_element": {"La 5d": 0.86, "La 4f": 0.1, "Y 4d": 0.82, "Ir 5d": 0.32, "Pd 4d": 0.1}}, "ground_state": {"method": "r²SCAN", "program": "our DFT code", "energy_above_hull_meV_per_atom": 3, "magnetic_order": "none"}, "notes_on_the_results": {"notes": ["Within 1.5 eV of the Fermi level the density of states, per eV and atom and averaged over about 0.1 eV, is highest (0.78) at +0.50 eV. Within 1.5 eV of the Fermi level it is lowest (0.25) at −0.80 eV."]}, "run_times": {"this_property": ["Our DFT code, r²SCAN single point with density of states (9 atoms, 324 k-points, 1,600-point k-mesh for the density of states): 47 s on 16 vCPUs (AMD EPYC)."]}}